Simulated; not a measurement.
{"formula": "Mg2HgSe3", "space_group": "Cc", "property": "point defect", "of": {"defect": "Hg vacancy"}, "method": {"name": "r²SCAN+rVV10 supercell at one k-point, searched from several starting structures in PBEsol, corrected for its size, and set against HSE06's band edges", "program": "VASP 6.6.1, with our DFT code for the band edges and the permittivity, and pydefect 0.10.1 for the correction", "known_error": "This sort of defect wasn't checked systematically, but donors' levels deeper than 0.1 eV were 0.4 eV from measured ones on average, and anion vacancies' 0.6 eV, and localised holes were up to 0.8 eV too deep; formation energies were 0.5 eV off for Schottky and Frenkel pairs, nearly all in halides, and a like calculation of neutral oxygen vacancies was 0.8 eV off."}, "notes": ["Charges from +4 to −2 were calculated, in a supercell of 48 atoms whose images lie 11.2 Å apart. There, at one mean-value k-point, away from Γ, VASP relaxed 42 defect structures with PBEsol, and then, with r²SCAN+rVV10, the best at each charge that the defect held. A relaxation stops, often at its first step in the second functional, once it is predicted to gain under 4 meV more in the first or 8 meV in the second, and that gain is counted. One that runs out of steps may have up to 50 meV left. The size correction (after Kumagai and Oba) uses a static permittivity of 9.6 to 10.8 by axis.", "The remaining notes are on the crystal's structure and ground state.", "The gap in r²SCAN+rVV10 is typically 20 to 30% too narrow, by our tests."], "caution": "Some of these results are doubtful; see the notes after them.", "values": {"host_band_gap_eV": 2.2, "stable_charges": [2, -1, -2], "transition_levels": [{"charges": "+2/-1", "above_valence_band_eV": null, "below_conduction_band_eV": null}, {"charges": "-1/-2", "above_valence_band_eV": 1.36, "below_conduction_band_eV": 0.84, "kind": "hole localised at the defect"}], "formation_energy_with_fermi_level_at_valence_band_top_eV": {"+3": 1.29, "+2": 1.08, "+1": 2.42, "0": 2.56, "-1": 2.94, "-2": 4.3}, "formation_energy_with_fermi_level_in_mid_gap_eV": 1.84, "growth_for_these_energies": {"favours_the_defect": "most", "chemical_potentials_from_elements_at_0_K_eV": {"Hg": -0.44}, "in_equilibrium_with": ["the phases into which the crystal would decompose, in its place", "solid HgSe from the Materials Project", "solid MgSe from the Materials Project", "solid MgSe₂ from the Materials Project"]}, "opposite_growth": {"chemical_potentials_from_elements_at_0_K_eV": {"Hg": 0.0}, "in_equilibrium_with": ["the phases into which the crystal would decompose, in its place", "elemental Hg"], "adds_to_formation_energy_eV": 0.44}, "unpaired_electrons": {"+2": 0, "-1": 1, "-2": 0}, "capture_of_a_carrier": {"charge_before": -1, "captures": "electron", "zero_phonon_line_eV": 0.84, "relaxation_energy_eV": 0.54, "mean_phonon_energy_meV": 27, "huang_rhys_factor": 19.9, "classical_barrier_to_nonradiative_capture_eV": 0.04, "emission_peak_if_radiative_eV": null, "emission_width_at_300_K_eV": null}}, "structure": {"cell": {"a": 7.337, "b": 12.709, "c": 7.361, "beta": 109.6}, "sites": [["Mg", "4a", 0, 0.0821, 0], ["Mg", "4a", 0.0043, 0.2491, 0.5003], ["Hg", "4a", 0.0036, 0.4137, -0.0001], ["Se", "4a", 0.3707, 0.0876, 0.116], ["Se", "4a", 0.3745, 0.2571, 0.6309], ["Se", "4a", 0.3896, 0.4161, 0.1309]], "relaxed_in": "r²SCAN+rVV10", "starting_structure": "a calculated one from the Alexandria database"}, "ground_state": {"method": "r²SCAN+rVV10", "program": "our DFT code", "energy_above_hull_meV_per_atom": 33, "magnetic_order": "none"}, "notes_on_the_results": {"notes": ["Aligned by the mean electrostatic potential, HSE06's valence-band top lies 0.30 eV below r²SCAN+rVV10's, and its conduction-band bottom 0.18 eV above r²SCAN+rVV10's, whose gap is 1.72 eV with the supercell's settings. These values leave out spin–orbit coupling, which narrows the ground state's gap by 0.10 eV. Unless it is said below, a deep level stays put while those edges move, so its depth changes by that edge's shift.", "The level (+2/−1) isn't settled, since if the localised hole comes out too deep, it comes out too near the valence band. The crossing (+2/−2) doesn't depend on that, and lies 0.80 eV above the valence-band top. At the level (−1/−2) the hole is localised on a single Se (one with 3 Mg neighbours). Its energy is taken from the orbital that it empties, in the distorted cell with that orbital filled, since r²SCAN would spread it out, and moves with the valence-band top from r²SCAN to HSE06.", "At a charge of −2, its 4 nearest Se (at first 2.67 Å away) move about 0.2 Å inwards. At a charge of +2, one Se atom nearby moves 3.4 Å, into the empty site, and then has 3 Se at 2.55 to 2.62 Å. At a charge of −1 the defect has the localised hole. 76% of its orbital is on one Se. The Se's 3 bonds to Mg, of 2.50 Å, lengthen by 0.11 Å. The Se moves 0.36 Å relative to those neighbours.", "At a charge of 0 it or the atoms near it can rearrange, but the best such structure that was found misses being stable by 0.24 eV where it comes nearest: one Se atom nearby moves 1.0 Å towards the site, and then has 1 Se at 2.42 Å and 2 Mg at 2.66 Å, while one other Se atom moves 0.9 Å towards the site.", "These energies put the crystal 33 meV per atom above its competing phases of other formulas, so it is taken as level with them, which narrows the chemical potentials' range or fixes them.", "At a charge of −1 the defect can capture an electron from the conduction-band bottom, which frees 0.84 eV. The atoms then move, by 5.0 amu^½ Å in mass-weighted distance, and give 0.54 eV to phonons, so the emission peaks at 0.30 eV. Of that relaxation, 0.14 eV is the correction for the cell's size, mostly for the ions' polarisation beyond it. The motion and its forces are only those within the cell. By the forces that set off that motion, the phonons' mean energy is 27 meV, and so the Huang–Rhys factor is 20. That makes the band 0.28 eV wide at half its height in the cold, and 0.41 eV at 300 K. The two states' parabolas cross 0.04 eV up, which is the classical barrier to capture without light. Any error in HSE06's gap passes into these energies. Stiff modes rule the phonons' mean energy, so the Huang–Rhys factor is a lower bound. By these energies so much of what the capture frees goes to phonons that it would hardly give light, so its peak and width are only for information. In our tests in GaN, this method's emission peaks were 0.15 to 0.9 eV too low.", "At a charge of +4 and 0 at least one starting structure didn't settle, or rearranged the whole cell, and is left out. At a charge of 0 or above, the vacancy's holes can bond the anions around it in many ways. So further starting structures brought those anions together, or moved one towards the empty site. The most promising new structures, if any, were also relaxed in r²SCAN+rVV10, and count where it finds them clearly lower. A still lower one isn't ruled out.", "These numbers aren't settled, and are only for information. Counted from the valence-band top, the runs put the level (+2/−1) at 0.62 eV.", "With the Fermi level less than 0.05 eV below the conduction-band bottom its energy is below zero, so it would form until it had pushed the Fermi level back.", "At a charge of +2 it has in effect become Se on Hg's site beside a vacancy of Se. No barrier to that change was calculated, so a plain vacancy may persist, with other levels. Only the nearest neighbours are listed, so longer bonds may be left out."]}, "run_times": {"this_property": ["Our DFT code, r²SCAN single point, 2 runs (12 atoms): 9 s (3×3×3 k-mesh) and 46 s (5×5×5 k-mesh) on 4 vCPUs.", "Our DFT code, r²SCAN single point with band energies, 2 runs (12 atoms, 3×3×3 k-mesh): 12 s (bands at 13 k-points) and 52 s (bands at 78 k-points) on 4 vCPUs.", "Our DFT code, HSE06 single point with band energies (12 atoms, 3×3×3 k-mesh, bands at 2 k-points): 83 s on 16 vCPUs (AMD EPYC).", "Our DFT code, r²SCAN single point with band energies (12 atoms, 4×4×4 k-mesh, bands at 4 k-points): 14 s on 4 vCPUs (AMD EPYC 9R45).", "Our DFT code, r²SCAN DFPT Γ-point phonons, permittivity and Born charges with their ground state (12 atoms, 60 k-points, further k-points of its own for the field's response): 4.9 min on 4 vCPUs (AMD EPYC 9R45).", "pydefect, finite-size charge corrections, 47 runs: 2 to 3 s each on 4 vCPUs, summing to 1.7 min.", "Its runs, timed or not, include those on the perfect crystal, and any on an element, but not those behind its hull of competing phases."]}}